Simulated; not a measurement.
{"material": "amorphous SiO₂/largely crystalline HfO₂ with an oxide layer of Pa, at 3.6×10¹⁴ cations/cm²", "family": "thinner and thicker dipole layers between amorphous silica and largely crystalline hafnia", "design": {"dopant": "Pa", "codopant": null, "share": 50, "cations": 4}, "added_cations_1e14_per_cm2": {"Pa": 3.63}, "method": "Learned potentials made this structure. NEP89 quenched the two films, and PET-MAD relaxed them, and then, with every mass set to 25 u, melted the middle of the stack at 5000 K, held it at 3200 K for 4.5 ps, cooled it to 1400 K in 9 ps and then to 100 K, and relaxed it. r²SCAN at 500 eV (PAW, Γ point, dipole correction) then relaxed it for up to 12 steps, towards 0.12 eV/Å. Atoms tagged 0 stayed where the potentials put them, and those tagged 2 moved as one body. The undoped stacks' and crystalline oxides' values were calculated beforehand in the DFT code, with the same PAW files. A threshold shift is the vacuum step of a blank, which is the same stack with a layer of HfO₂, less this stack's. The blank's layer has as many cations as this one. What HSE06 adds to the blank is taken from a blank with eight. No cell was tested for whether bonds still join the silica to the hafnia.", "check_against_measurements": "At this dose the method failed its check. With La, Al and Y, mean shifts from the blank were 0.165 V off, where predicting no shift gives 0.166, though the three came out in the measured order. From the stack with no layer, which wasn't the check's zero, they were 0.05 V off. The measured values were interpolated or scaled from other doses, and the other elements and quantities are unchecked at this one. No measured shift was compared for Pa.", "limits": "There is no silicon channel, gate metal or fixed charge, and the layer was put at the interface by hand. The potentials have no explicit long-range electrostatics. PET-MAD's energies favour large dipoles more than r²SCAN's do, so it probably exaggerates differences between layers. The slab's free faces can set its gap. The melt's height is fixed by an assumed volume for each oxide, which the added thickness mostly repeats.", "note": "This is one small glass. Its step scatters from glass to glass by 0.6 to 1.2 V, depending on the layer, so only the mean of many is a prediction. A state's shares are as the DFT code divides it among the atoms, and another division would give other shares.", "zero_of_the_shifts": "The blank only adds HfO₂ to HfO₂, which should shift nothing, yet its vacuum step lies 0.21 ± 0.05 V from that of the stack with no layer, for an unknown cause. So the zero of these shifts is unsure by about that much, and those from the blank were mostly more negative than the measured ones.", "threshold_shift_of_all_cells_V": {"mean": -0.233, "standard_error": 0.067, "cells": 126, "mean_from_the_stack_with_no_layer": -0.027}, "r2SCAN": {"vacuum_step_hafnia_less_silica_eV": -2.32, "slab_gap_eV": 2.814, "highest_filled_state_shares": {"Si": 0.02, "O": 0.92, "Hf": 0.0, "Pa": 0.06}, "lowest_empty_state_shares": {"Si": 0.0, "O": 0.1, "Hf": 0.01, "Pa": 0.89}, "threshold_shift_V": 0.761, "largest_force_left_eV_per_angstrom": 0.507, "dopants": {"Pa": {"effective_coordination_number": 5.69, "oxygen_bond_angstrom": 2.177, "share_of_its_oxygens_on_Si": 0.38, "share_of_its_oxygens_on_Hf": 0.62}}, "Si_O_Si_bridges": 39, "oxygens_on_one_Si": 18, "O_O_bonds": 0}, "structure_from_the_learned_potentials": {"cell_angstrom": [10.5, 10.5, 28.0], "elements": "Si O Si O Si O Si Si O O O Si O Si O O O Si O O O O Si O Si O O O O Si O O O O O O Si Si Si Si Si O O O O O Si O O O O O O O O O Si O O O Si Si O O O Si O Si O O Si Si O O Hf Hf O O Hf O Hf O O O O Hf Hf O Hf O Hf O O Hf O O O O O Hf O Hf O O O O Hf O O O O Hf O O Hf O O Hf Hf O O Hf O Hf Hf O Hf O O O Hf O O O Hf O O O O O O Hf Hf O O Pa Pa Pa O O O O O O O Pa O O", "tags": "01010000111111011111110110011001001011101000011110000010000101001101001012122112212112211222111221112121111122121111221112221212122122122212122211111111111111", "positions_angstrom": [[3.743, 9.258, 7.152], [1.532, 7.906, 10.401], [0.996, 9.025, 6.31], [3.923, 1.236, 10.726], [5.669, 6.847, 7.318], [3.729, 0.395, 7.365], [1.188, 6.043, 5.991], [9.689, 3.949, 5.759], [5.809, 6.647, 12.455], [0.167, 7.164, 12.942], [7.17, 8.839, 12.922], [8.713, 1.359, 9.234], [1.558, 10.444, 9.806], [1.992, 8.351, 16.234], [6.398, 7.084, 8.743], [4.242, 6.486, 17.272], [6.176, 9.839, 18.063], [4.719, 6.516, 13.673], [0.331, 4.477, 9.728], [5.509, 3.188, 10.735], [1.848, 4.558, 18.313], [1.13, 4.188, 12.225], [3.985, 4.706, 6.112], [3.08, 1.617, 13.252], [1.271, 3.58, 10.717], [5.349, 4.508, 5.186], [6.988, 3.467, 7.02], [8.288, 2.664, 10.134], [8.936, 3.267, 14.356], [10.188, 5.199, 8.425], [9.614, 4.097, 7.387], [9.358, 0.321, 10.309], [8.946, 6.193, 8.71], [3.477, 3.138, 6.351], [9.393, 8.166, 15.079], [4.702, 2.614, 8.432], [9.719, 8.498, 16.625], [7.255, 7.336, 12.405], [4.193, 2.65, 9.989], [4.295, 1.884, 7.048], [4.061, 0.754, 12.276], [2.595, 9.152, 6.002], [4.532, 5.652, 7.362], [8.241, 4.316, 5.054], [0.747, 9.041, 7.921], [2.819, 3.532, 10.164], [9.612, 6.899, 14.095], [7.878, 7.293, 10.912], [0.686, 9.196, 16.769], [8.18, 1.117, 6.016], [0.695, 7.567, 5.644], [9.844, 1.242, 8.025], [0.072, 10.287, 5.822], [0.232, 5.026, 5.173], [0.659, 2.091, 10.877], [2.716, 5.594, 5.587], [6.854, 4.629, 5.869], [5.634, 1.477, 6.235], [7.288, 1.22, 8.427], [9.64, 6.97, 17.311], [9.772, 1.103, 6.374], [7.078, 3.56, 10.754], [5.046, 8.304, 6.815], [3.22, 8.6, 8.545], [7.127, 4.962, 10.014], [7.605, 6.415, 9.588], [6.85, 6.189, 6.378], [1.756, 8.948, 9.201], [0.929, 5.877, 7.602], [10.278, 2.436, 5.575], [0.422, 0.483, 10.842], [7.044, 1.832, 6.93], [3.282, 6.793, 13.009], [3.044, 3.1, 20.933], [2.89, 2.82, 18.847], [1.796, 6.592, 22.52], [5.899, 4.846, 22.943], [1.693, 4.106, 15.485], [2.639, 10.0, 18.898], [0.649, 4.843, 22.946], [1.796, 3.094, 22.519], [6.716, 6.999, 17.679], [8.294, 3.093, 20.934], [5.169, 7.423, 14.961], [3.064, 1.279, 16.687], [9.708, 8.342, 21.415], [7.046, 3.094, 22.52], [7.26, 1.776, 17.981], [8.578, 3.149, 18.759], [0.651, 8.343, 22.94], [4.458, 8.346, 21.415], [5.573, 10.096, 21.13], [8.772, 0.286, 14.122], [2.791, 2.336, 15.051], [5.607, 9.972, 15.586], [0.651, 1.344, 22.942], [8.293, 6.597, 20.933], [8.796, 9.802, 17.002], [4.788, 2.492, 15.166], [2.932, 6.768, 18.827], [3.092, 4.848, 22.892], [8.3, 6.538, 18.829], [0.322, 6.591, 21.13], [4.577, 3.237, 17.658], [2.087, 8.583, 14.685], [9.743, 3.301, 17.049], [5.282, 8.22, 16.812], [4.83, 4.932, 14.085], [0.324, 3.094, 21.129], [3.042, 10.094, 20.932], [8.874, 8.436, 19.307], [9.708, 4.842, 21.416], [9.68, 4.96, 19.134], [8.181, 6.447, 13.461], [6.75, 10.401, 13.979], [7.338, 3.684, 12.345], [8.343, 1.348, 22.891], [1.795, 10.093, 22.517], [7.996, 10.241, 18.836], [9.316, 1.309, 19.314], [6.697, 4.414, 16.182], [9.709, 1.345, 21.416], [5.9, 1.344, 22.945], [7.044, 6.595, 22.518], [0.301, 3.936, 13.964], [3.093, 8.344, 22.89], [0.505, 5.143, 16.99], [3.092, 1.346, 22.885], [4.232, 8.304, 19.294], [8.34, 4.846, 22.888], [4.458, 4.846, 21.416], [0.676, 1.985, 14.638], [8.344, 8.345, 22.892], [8.292, 10.096, 20.934], [5.546, 5.041, 17.772], [5.572, 3.095, 21.131], [3.043, 6.595, 20.933], [5.901, 8.347, 22.942], [4.257, 1.179, 19.221], [0.32, 10.093, 21.13], [5.614, 0.985, 12.813], [4.46, 1.344, 21.414], [7.046, 10.095, 22.521], [5.572, 6.596, 21.128], [3.67, 9.692, 12.33], [6.561, 3.709, 14.29], [9.29, 1.505, 15.584], [1.929, 8.397, 12.513], [7.098, 1.628, 15.339], [1.68, 1.277, 18.97], [1.745, 6.83, 16.837], [3.278, 9.013, 17.029], [1.649, 8.328, 19.188], [7.169, 4.691, 18.917], [4.228, 5.026, 19.383], [5.342, 1.274, 16.986], [10.162, 5.616, 14.988], [0.637, 10.168, 12.213]]}, "structure_after_r2SCAN": {"cell_angstrom": [10.5, 10.5, 28.0], "elements": "Si O Si O Si O Si Si O O O Si O Si O O O Si O O O O Si O Si O O O O Si O O O O O O Si Si Si Si Si O O O O O Si O O O O O O O O O Si O O O Si Si O O O Si O Si O O Si Si O O Hf Hf O O Hf O Hf O O O O Hf Hf O Hf O Hf O O Hf O O O O O Hf O Hf O O O O Hf O O O O Hf O O Hf O O Hf Hf O O Hf O Hf Hf O Hf O O O Hf O O O Hf O O O O O O Hf Hf O O Pa Pa Pa O O O O O O O Pa O O", "tags": "01010000111111011111110110011001001011101000011110000010000101001101001012122112212112211222111221112121111122121111221112221212122122122212122211111111111111", "positions_angstrom": [[3.743, 9.258, 7.152], [1.527, 7.972, 10.406], [0.996, 9.025, 6.31], [4.039, 1.42, 10.698], [5.669, 6.847, 7.318], [3.729, 0.395, 7.365], [1.188, 6.043, 5.991], [9.689, 3.949, 5.759], [5.887, 7.47, 12.296], [0.353, 7.021, 13.122], [7.658, 9.317, 12.877], [8.706, 1.482, 9.209], [1.551, 10.495, 9.79], [2.096, 8.877, 16.12], [6.398, 7.084, 8.743], [4.392, 7.078, 17.154], [6.292, 10.462, 17.923], [4.935, 7.115, 13.571], [0.33, 4.505, 9.737], [5.552, 3.552, 10.579], [1.998, 5.256, 18.336], [1.389, 4.422, 12.152], [3.985, 4.706, 6.112], [3.333, 1.919, 13.201], [1.369, 3.696, 10.702], [5.349, 4.508, 5.186], [6.988, 3.467, 7.02], [8.272, 2.884, 9.97], [9.281, 3.779, 14.198], [10.188, 5.199, 8.425], [9.614, 4.097, 7.387], [9.37, 0.552, 10.368], [8.946, 6.193, 8.71], [3.477, 3.138, 6.351], [9.459, 8.602, 14.94], [4.702, 2.614, 8.432], [9.826, 9.069, 16.462], [7.436, 7.869, 12.264], [4.256, 2.828, 9.958], [4.295, 1.884, 7.048], [4.183, 0.916, 12.23], [2.595, 9.152, 6.002], [4.532, 5.652, 7.362], [8.241, 4.316, 5.054], [0.747, 9.041, 7.921], [2.874, 3.682, 10.076], [9.609, 7.199, 14.143], [8.018, 7.713, 10.757], [0.785, 9.792, 16.52], [8.18, 1.117, 6.016], [0.695, 7.567, 5.644], [9.844, 1.242, 8.025], [0.072, 10.287, 5.822], [0.232, 5.026, 5.173], [0.812, 2.195, 10.943], [2.716, 5.594, 5.587], [6.854, 4.629, 5.869], [5.634, 1.477, 6.235], [7.288, 1.22, 8.427], [9.786, 7.61, 17.252], [9.772, 1.103, 6.374], [7.138, 3.722, 10.788], [5.046, 8.304, 6.815], [3.22, 8.6, 8.545], [7.376, 5.277, 10.528], [7.673, 6.58, 9.638], [6.85, 6.189, 6.378], [1.756, 8.992, 9.186], [0.929, 5.877, 7.602], [10.278, 2.436, 5.575], [0.458, 0.614, 10.837], [7.044, 1.832, 6.93], [3.43, 7.09, 13.013], [3.194, 3.729, 20.787], [3.095, 3.509, 18.711], [1.945, 7.221, 22.373], [6.048, 5.476, 22.797], [1.923, 4.751, 15.416], [2.869, 10.634, 18.731], [0.799, 5.472, 22.8], [1.946, 3.724, 22.373], [6.86, 7.582, 17.486], [8.443, 3.723, 20.787], [5.287, 8.063, 14.845], [3.468, 1.697, 16.31], [9.857, 8.971, 21.269], [7.195, 3.724, 22.374], [7.333, 2.38, 17.97], [8.674, 3.751, 18.614], [0.801, 8.972, 22.793], [4.608, 8.976, 21.269], [5.722, 10.725, 20.984], [9.179, 0.836, 14.003], [3.115, 2.921, 14.837], [5.935, 10.525, 15.448], [0.8, 1.974, 22.796], [8.442, 7.227, 20.786], [8.899, 10.364, 16.839], [5.141, 3.094, 14.897], [3.052, 7.375, 18.679], [3.242, 5.477, 22.745], [8.398, 7.167, 18.694], [0.471, 7.22, 20.984], [4.589, 3.88, 17.349], [2.142, 8.916, 14.55], [9.937, 3.802, 16.975], [5.425, 8.838, 16.698], [5.373, 5.592, 13.952], [0.473, 3.724, 20.983], [3.192, 10.723, 20.785], [8.974, 9.063, 19.18], [9.858, 5.472, 21.27], [9.812, 5.588, 18.932], [8.204, 6.816, 13.365], [7.124, 10.904, 13.864], [7.33, 3.447, 12.378], [8.492, 1.977, 22.745], [1.944, 10.722, 22.37], [8.128, 10.867, 18.693], [9.466, 1.926, 19.169], [6.98, 4.797, 16.214], [9.858, 1.974, 21.269], [6.05, 1.974, 22.798], [7.194, 7.225, 22.372], [0.594, 4.656, 13.914], [3.242, 8.974, 22.744], [0.566, 5.714, 17.034], [3.242, 1.976, 22.738], [4.398, 8.922, 19.138], [8.489, 5.475, 22.742], [4.608, 5.475, 21.27], [1.009, 2.629, 14.535], [8.493, 8.974, 22.745], [8.442, 10.725, 20.788], [5.688, 5.616, 17.622], [5.722, 3.724, 20.985], [3.193, 7.224, 20.786], [6.051, 8.977, 22.796], [4.44, 1.856, 19.07], [0.469, 10.723, 20.983], [5.755, 1.013, 12.654], [4.61, 1.974, 21.268], [7.196, 10.724, 22.374], [5.721, 7.226, 20.982], [3.608, 9.91, 12.276], [6.966, 4.258, 14.244], [9.696, 2.043, 15.438], [1.971, 8.547, 12.446], [7.46, 2.163, 15.242], [1.913, 1.923, 18.599], [1.843, 7.4, 16.797], [3.395, 9.575, 16.849], [1.826, 8.997, 19.012], [7.282, 5.326, 18.841], [4.414, 5.569, 19.237], [5.595, 1.878, 16.761], [10.011, 6.016, 15.207], [0.628, 10.224, 12.178]]}, "run_times": ["melt and quench of 2 cells with the learned potential PET-MAD, 64 runs (158 atoms): 2,570 to 5,644 s each on 4 vCPUs (AMD EPYC, Intel Xeon).", "r²SCAN relaxation, 128 runs (158 atoms): 248 to 4,506 s each on 16 vCPUs (AMD EPYC, Intel Xeon).", "HSE06 single point, 4 runs (158 atoms): 393 to 903 s each on 16 vCPUs (AMD EPYC, Intel Xeon)."]}